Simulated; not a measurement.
{"formula": "KErW2O8", "space_group": "C2/c", "property": "vacancy", "of": {"defect": "Er vacancy", "charge": 0}, "method": {"name": "r²SCAN supercell, relaxed in a fixed cell", "program": "our DFT code", "known_error": "In 25 pure metals the vacancy's energy was 0.3 eV from the measured one on average and up to 1.1 eV off, and five vacancies other than O's in compounds with a gap were 0.2 to 1.1 eV too low; no alloy or metallic compound was checked, and of magnetic compounds only two oxides, whose O vacancies were 0.3 and 0.9 eV too high."}, "notes": ["It is in a supercell of 96 atoms that repeats every 10.6 Å.", "The 4f electrons of Er are held in the core, so a vacancy's electrons or holes can't change their number here. If they do in the real crystal, the vacancy takes less energy.", "In the compound the chemical potential of Er is at most its element's, and wherever it is lower, the vacancy costs less by as much.", "Only the neutral defect was calculated, though in a crystal with a gap a charged one may cost less.", "The values leave out spin–orbit coupling.", "The remaining notes are on the crystal's structure and ground state.", "Er is calculated as trivalent, with its 4f electrons held in the core, so their moment and levels are left out. Its PAW file is pslibrary's, regenerated with an added f projector that was set by agreement with VASP.", "The gap in r²SCAN is usually too narrow, but the 4f levels that are left out, above all Pr's and Tb's, can really lie inside a wide gap, and make the real one narrower still.", "The ground state's values with spin–orbit coupling are our DFT code's without it, plus the changes that VASP finds in r²SCAN, since our DFT code can't add it with our PAW files that hold 4f electrons in the core."], "caution": "Some of these results are doubtful; see the notes after them.", "values": {"formation_energy_with_its_atom_put_in_its_element_eV": 15.28, "the_same_with_no_atom_moved_eV": 17.8, "element_as": "hcp Er (space group P6_3/mmc; taken without spin, though weak 5d moments would lower that metal by about 20 meV per atom in r²SCAN with 4f frozen)", "change_of_net_moment_without_4f_moments_muB": 1.0}, "structure": {"cell": {"a": 10.614, "b": 10.287, "c": 7.516, "beta": 130.8}, "sites": [["K", "4e", 0, 0.2006, 0.25], ["Er", "4e", 0, 0.7722, 0.25], ["W", "8f", 0.1974, 0.5005, 0.7361], ["O", "8f", 0.0232, 0.391, 0.9692], ["O", "8f", 0.125, 0.0825, 0.6885], ["O", "8f", 0.1918, 0.4236, 0.4443], ["O", "8f", 0.2235, 0.1579, 0.1231]], "relaxed_in": "r²SCAN", "starting_structure": "a calculated one from the Materials Project"}, "ground_state": {"method": "r²SCAN", "program": "our DFT code", "energy_above_hull_meV_per_atom": 0, "magnetic_order_without_4f_moments": "none"}, "notes_on_the_results": {"notes": ["Relaxing moves the nearest atoms: 6 O by between 0.39 Å inwards and 0.20 Å outwards. The distances that shorten by 0.4 Å or more, to under 3.6 Å, are 1 O–O from 2.81 to 1.30 Å, 1 O–W from 3.68 to 3.06 Å, 1 O–W from 3.51 to 3.07 Å and 1 Er–O from 3.94 to 3.47 Å.", "The crystal's gap in r²SCAN is 4.07 eV, and the vacancy leaves 1.0 empty states in it, about 1.4 eV above the valence band, and 2.0 empty states in it, about 3.0 eV above the valence band, and 2.0 empty states in it, about 3.7 eV above the valence band. Further empty levels lie down to about 0.2 eV under the conduction band, and its filled levels lie up to about 0.2 eV above the valence band.", "Many real oxides, nitrides and halides trap a hole on one or two anions beside a cation's vacancy, and a functional without exact exchange tends to spread it. So such a vacancy's empty levels may lie much deeper in the gap, and nothing here shows that it is a shallow acceptor.", "A learned potential (PET-OMat) gave DFT its first guess. It also pushed the atoms around this vacancy to look for other minima, and the lowest that it reached in that way led DFT to the form that counts. Such a search can miss a still lower one. Eight further starting structures for DFT had a new bond between two of the vacancy's anions, or one anion moved into the empty site. Those gave no clearly lower form. Also relaxed: the same site from a starting structure with an anion in the empty site, 0.18 eV higher (its largest move is O's 1.38 Å and its shortest new contact is O–O at 1.32 Å); the same site from a starting structure with an anion in the empty site, 0.21 eV higher (its largest move is O's 1.70 Å, its shortest new contact is O–O at 1.33 Å and its highest filled level lies about 0.4 eV above the valence band); the same site from a starting structure with an anion in the empty site, 0.31 eV higher (its largest move is O's 1.26 Å, its shortest new contact is O–O at 1.31 Å and its highest filled level lies about 0.5 eV above the valence band); the same site from a starting structure with bonded anions, 0.49 eV higher; the same site from a starting structure with bonded anions, 0.53 eV higher; the same site from a starting structure with bonded anions, 0.73 eV higher; the same site from its first guess, 1.15 eV higher."]}, "run_times": {"this_property": ["The learned potential PET-OMat, relaxations of a supercell with a vacancy (95 atoms, 1 defect position): 2.2 min on 16 vCPUs (Intel Xeon).", "Our DFT code, r²SCAN relaxation in a fixed cell, 21 runs (6 k-points): from 25 s (96 atoms, 6 steps) to 5.0 min (95 atoms, spin-polarised, 10 steps) on 16 vCPUs, summing to 47 min.", "Our DFT code, r²SCAN single point, 23 runs (95 atoms, spin-polarised): from 26 s to 2.4 min (both of those: 6 k-points) on 16 vCPUs, summing to 27 min.", "Our DFT code, r²SCAN single point, 2 runs (24 atoms): 17 s (24 k-points) and 27 s (4×4×4 k-mesh) on 4 vCPUs (Intel Xeon).", "Together these used 20 vCPU-hours.", "Its runs, timed or not, include those on the perfect crystal, but not any shared ones behind its element's energy."]}}